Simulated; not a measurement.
{"formula": "Ca3Cu2O4Br2", "space_group": "I4/mmm", "property": "surface energy and band edges", "of": {"face": "(0 0 1)", "termination": "Br, with Ca at 1.40 Å beneath it as cut"}, "method": {"name": "r²SCAN+rVV10 on a slab, with HSE06 for the band edges that are marked so", "program": "dft", "known_error": "Magnets with a gap are untested, and on ten faces of other crystals ionisation energies were on average 0.8 eV too low in r²SCAN and 0.4 eV off in HSE06, and up to 1.7 and 1.1 too low."}, "notes": ["The slab was started in the crystal's magnetic order, and no other was tried at the face.", "Layers, chains or molecules can stay where the learned potential left them, with forces under the limit, so the outer atoms' moves are unsure.", "The moments are sizes, for each element's outermost atoms, however deep those lie. Each is within a sphere whose radius is about 0.4 of its atom's shortest bond, so a change in that bond at the face changes the value by that alone.", "The cut breaks no bond between nearest neighbours.", "The slab's atoms weren't shaken in DFT, so any distortion that orders the orbitals at the face may have been missed. In our tests with a U on six faces whose ions have a choice of orbitals, shaking lowered two surface energies, by 12 and 23%.", "The slab is bare and stoichiometric. A learned potential (PET-OMat) chose its cut and starting positions, from which r²SCAN+rVV10 relaxed it, with its middle held. A reconstruction may have been missed.", "The remaining notes are on the crystal's structure and ground state.", "Without a U, the gap in r²SCAN+rVV10 of a compound with moments on an open d shell can be several times too narrow.", "r²SCAN+rVV10 can choose the wrong magnetic order, or give one to a crystal that really has none."], "values": {"surface_energy_J_per_m2": 0.15, "cleavage_energy_meV_per_A2": 18.8, "ionisation_energy_eV": 6.02, "electron_affinity_eV": 5.52, "ionisation_energy_hse06_eV": 7.07, "electron_affinity_hse06_eV": 4.35, "gap_at_face_eV": 0.5, "tensile_surface_stress_averaged_over_directions_N_per_m": 0.3, "outer_atoms_move_out_from_slab_middle_A": {"Br": 0.02}, "moment_within_spheres_of_topmost_atoms_μB": {"Cu": 0.49}, "their_moment_within_spheres_in_the_crystal_μB": {"Cu": 0.49}}, "structure": {"cell": {"a": 3.838, "c": 23.416}, "sites": [["Ca", "2a", 0, 0, 0], ["Ca", "4e", 0, 0, 0.1326], ["Cu", "4e", 0, 0, 0.4348], ["O", "8g", 0, 0.5, 0.0675], ["Br", "4e", 0, 0, 0.3078]], "relaxed_in": "r²SCAN+rVV10", "starting_structure": "a calculated one from the Materials Project", "slab": {"atoms": 44, "thickness_A": 23.4, "surface_cell": {"a": 5.43, "b": 5.43, "gamma": 90.0}}}, "ground_state": {"method": "r²SCAN+rVV10", "program": "dft", "energy_above_hull_meV_per_atom": 0, "magnetic_order": "antiferromagnetic"}, "run_times": {"this_property": ["The learned potential PET-OMat, first guess at the structure, which DFT may not use (22 atoms): 10 s on 4 vCPUs (Intel Xeon).", "The learned potential PET-OMat, screening and relaxations of candidate slabs, 2 runs: 2.8 min (at most 96 atoms, 9 faces) and 5.7 min (at most 200 atoms, 3 faces) on 16 vCPUs (AMD EPYC).", "r²SCAN+rVV10 relaxation in a fixed cell, 2 runs (25 k-points, spin-polarised, cell with vacuum): 23 s (22 atoms, 4 steps) and 34 s (44 atoms, 2 steps) on 16 vCPUs (Intel Xeon).", "r²SCAN+rVV10 single point, 3 runs (spin-polarised): from 17 s (22 atoms, 36 k-points, cell with vacuum) to 70 s (44 atoms, 36 k-points, cell with vacuum) on 16 vCPUs (Intel Xeon), summing to 1.9 min.", "r²SCAN+rVV10 single point (22 atoms, 9 k-points, spin-polarised, cell with vacuum): 37 s on 4 vCPUs (Intel Xeon).", "r²SCAN+rVV10 single point with band energies, 2 runs (spin-polarised): 20 s (22 atoms, 60 k-points, bands at 1 k-point) and 3.1 min (44 atoms, 36 k-points, bands at 28 k-points, cell with vacuum) on 16 vCPUs (Intel Xeon).", "r²SCAN+rVV10 single point with band energies (22 atoms, 20 k-points, bands at 1 k-point, spin-polarised): 35 s on 4 vCPUs (Intel Xeon).", "HSE06 single point with band energies (22 atoms, 20 k-points, bands at 6 k-points, spin-polarised): 65 s on 16 vCPUs (AMD EPYC).", "HSE06 single point (22 atoms, 9 k-points, spin-polarised, cell with vacuum): 65 s on 16 vCPUs (AMD EPYC).", "Together these used 4.6 vCPU-hours."]}}